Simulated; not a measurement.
{"formula": "Ba3FeO5", "space_group": "Fmmm", "property": "relaxed structure and formation energy", "method": {"name": "r²SCAN+U (U = 2.5 eV on Fe)", "program": "dft", "known_error": "On oxides and halides with a U in our tests, it missed measured formation enthalpies by 0.03 eV per atom and volumes by 1% on average. Its competing phases and elements may have used any of our builds. Put on one zero, their energies agreed within 0.13 meV per atom in nine of ten, but about one magnetic run in fifty ended in another state."}, "notes": ["A learned potential took the relaxation's first steps, and DFT finished it. No distortion of lower symmetry was looked for, except any that an order of spins or orbitals brings, so the crystal may be unstable against one.", "The hull is built from a list of measured and predicted phases of these elements, in the same method. Most of those were relaxed by a learned potential and then loosely by DFT, which in a few left the potential's cell as it was.", "The energies of the metals with a U, and of O₂, F₂ and Cl₂, each have a shift that is fitted to measured formation enthalpies.", "A label such as Ba1 counts that element's sites, in the structure's order.", "The formation energy is relative to bcc Ba, Fe's fitted energy and O₂'s fitted energy.", "r²SCAN+U can choose the wrong magnetic order, or give one to a crystal that really has none.", "With a U, an order of the d orbitals can distort a crystal far more than it really does."], "caution": "Some of these results are doubtful; see the notes after them.", "structure": {"cell": {"a": 10.134, "b": 10.386, "c": 11.83}, "sites": [["Ba", "8f", 0.25, 0.25, 0.25], ["Ba", "8g", 0.1745, 0, 0], ["Ba", "8h", 0, 0.3221, 0], ["Fe", "8i", 0, 0, 0.2507], ["O", "8e", 0.25, 0.25, 0], ["O", "16m", 0, 0.1368, 0.1526], ["O", "16n", 0.1351, 0, 0.3463]], "relaxed_in": "r²SCAN+U (U = 2.5 eV on Fe)", "before_relaxation": {"source": "a calculated one from the Alexandria database", "space_group": "I4/mcm", "cell": {"a": 7.358, "c": 11.979}, "sites": [["Ba", "4a", 0, 0, 0.25], ["Ba", "8h", 0.1752, 0.6752, 0], ["Fe", "4b", 0, 0.5, 0.25], ["O", "4c", 0, 0, 0], ["O", "16l", 0.138, 0.638, 0.3485]]}}, "values": {"formation_energy_eV_per_atom": -2.496, "energy_above_hull_meV_per_atom": 26, "band_gap_eV": 0.0, "states_at_fermi_level_per_eV_per_atom": 0.28, "unenhanced_sommerfeld_coefficient_mJ_per_K2_per_mol_of_atoms": 0.65, "density_g_per_cm3": 5.84, "volume_Å3_per_atom": 17.29, "magnetic_order": "ferromagnetic", "kind_of_order_is_decided_in_this_method": false, "net_moment_μB_per_formula_unit": 4.0, "dimensions_of_bonding": 3, "is_polar": false, "nearest_neighbours_Å": {"Fe–O": 1.78, "Ba–O": 2.64}, "neighbours": {"Ba1": "10 O (2 at 2.96, 4 at 3.02 and 4 at 3.07 Å)", "Ba2 and Ba3": "8 O at 2.64 to 2.93 Å", "Fe": "4 O (2 at 1.78 and 2 at 1.83 Å) [FeO₄ tetrahedron, angles 101 to 114°]", "O1": "6 Ba (2 at 2.64, 2 at 2.71 and 2 at 2.96 Å)", "O2 and O3": "1 Fe at 1.78 to 1.83 Å and 5 Ba at 2.64 to 3.07 Å"}, "shortest_distances_of_other_pairs_Å": {"Ba–Fe": 3.45, "Ba–Ba": 3.54}, "lowest_mixture_of_other_formulas": [{"formula": "Ba2FeO4", "space_group": "I4/mmm", "share_of_atoms": 0.778, "formation_energy_eV_per_atom": -2.434, "structure_is_by_analogy": true}, {"formula": "BaO", "space_group": "Fm-3m", "share_of_atoms": 0.222, "formation_energy_eV_per_atom": -2.833, "structure_is_from": "the Materials Project"}], "energy_above_that_mixture_meV_per_atom": 26}, "notes_on_the_results": {"notes": ["The states at the Fermi level are averaged over about 0.1 eV. Its bands overlap so little that this average may be what gives it most of them, so they and the Sommerfeld coefficient are only rough.", "The crystal's relaxation began in space group I4/mcm with 18 atoms in the primitive cell, and didn't keep that symmetry.", "Through its 10 O, Ba1 shares faces with 8 Ba, edges with 4 Ba and 4 Fe, and corners with 10 Ba. Through their 8 O, Ba2 and Ba3 each share faces with 9 Ba, edges with 2 Fe, and corners with 6 Ba and 2 Fe. Through its 4 O, Fe shares edges with 8 Ba, and corners with 4 Ba.", "Another structure of this formula, one from our own calculations in space group I422, lies 19 meV per atom below the crystal. That structure has a formation energy of −2.516 eV per atom and 17.4 Å³ per atom, and is listed with 18 atoms in its primitive cell. On its own mesh of k-points, that structure's gap is 0.6 eV in r²SCAN+U (a full calculation may find another magnetic order, and a gap that differs by about 1 eV).", "The Ba₂FeO₄ in the mixture lies 25 meV per atom below a measured form, which is in space group P2_1/c (COD 4318033).", "Another structure of this formula, one from the Materials Project in space group Pnma, lies 4 meV per atom below the crystal, which counts as a tie, and its volume is about 2% larger.", "The magnetic order is undecided, since the lowest states are too close to rank with confidence.", "Occupations of the d shells' natural orbitals, out of 1 for each spin, with U = 2.5 eV on Fe: Fe, majority 1.00, 0.99 × 3, 0.74 and minority 0.31, 0.30, 0.26, 0.19, 0.18.", "The electrons with a U may settle in several states, and this is the lowest that a search found in this cell. The orbitals with a U have less symmetry than the starting structure, and the atoms were free to follow.", "Any gap is under 0.05 eV, as the valence and conduction bands touch or nearly do.", "The crystal comes out as a metal with its U, which suits insulators: a U favours moments, and an order of charges or orbitals that would open a gap can be missed."]}, "run_times": {"relaxation_and_ground_state": ["The learned potential PET-OMat, first guess at the structure, which DFT may not use (18 atoms): 8 s on 4 vCPUs (Intel Xeon).", "r²SCAN+U single point, 8 runs (18 atoms): from 16 s (16 k-points, spin-polarised, light settings) to 21 s (32 k-points, spin-polarised) on 4 vCPUs (AMD EPYC), summing to 2.5 min.", "r²SCAN+U single point, 14 runs (spin-polarised): from 12 s (18 atoms, 128 k-points, light settings) to 51 s (36 atoms, 150 k-points) on 16 vCPUs (AMD EPYC), summing to 6.5 min.", "r²SCAN+U search for the lowest filling of the orbitals, 3 runs (18 atoms, 2×2×2 k-mesh, spin-polarised, light settings): 20 s to 4.2 min each on 4 vCPUs (AMD EPYC), summing to 6.5 min.", "r²SCAN+U relaxation, 4 runs: from 14 s (18 atoms, 5×5×5 k-mesh, spin-polarised, 2 steps) to 54 s (36 atoms, 72 k-points, spin-polarised, 6 steps) on 16 vCPUs (AMD EPYC), summing to 2.1 min.", "r²SCAN+U relaxation (18 atoms, 32 k-points, 5 steps): 25 s on 4 vCPUs (AMD EPYC).", "r²SCAN+U single point with band energies, 4 runs (18 atoms, 300 k-points, spin-polarised): from 28 s (bands at 13 k-points) to 41 s (bands at 44 k-points) on 16 vCPUs (AMD EPYC), summing to 2.3 min.", "Together these used 3.5 vCPU-hours."]}}